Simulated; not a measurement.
{"formula": "La3MnAl3Ge2", "space_group": "P-62m", "property": "relaxed structure and formation energy", "method": {"name": "r²SCAN", "program": "dft", "known_error": "On magnetic metals in our tests, it missed measured formation enthalpies by 0.08 eV per atom and volumes by 2% on average. Its competing phases and elements may have used any of our builds. Put on one zero, their energies agreed within 0.13 meV per atom in nine of ten, but about one magnetic run in fifty ended in another state."}, "notes": ["A learned potential took the relaxation's first steps, and DFT finished it. No distortion of lower symmetry was looked for, except any that an order of spins or orbitals brings, so the crystal may be unstable against one.", "The hull is built from a list of measured and predicted phases of these elements, in the same method. Most of those were relaxed by a learned potential and then loosely by DFT, which in a few left the potential's cell as it was.", "In our tests the cohesive energies of 22 transition metals missed by 0.4 eV per atom on average, and a compound carries its elements' errors in proportion.", "The states at the Fermi level are averaged over about 0.1 eV.", "The formation energy is relative to double hcp La, antiferromagnetic δ-Mn (lower in r²SCAN than its usual form), fcc Al and diamond Ge.", "Our list of phases has no other structure of this formula, so none was compared.", "r²SCAN can give a metal moments that are too large, or that the real one lacks, and can choose the wrong order."], "values": {"formation_energy_eV_per_atom": -0.666, "energy_above_hull_meV_per_atom": 35, "cohesive_energy_eV_per_atom": 4.39, "band_gap_eV": 0.0, "states_at_fermi_level_per_eV_per_atom": 0.43, "unenhanced_sommerfeld_coefficient_mJ_per_K2_per_mol_of_atoms": 1.02, "density_g_per_cm3": 5.65, "volume_Å3_per_atom": 22.8, "magnetic_order": "antiferromagnetic", "kind_of_order_is_decided_in_this_method": true, "net_moment_μB_per_formula_unit": 0.0, "dimensions_of_bonding": 3, "is_polar": false, "nearest_neighbours_Å": {"Mn–Al": 2.77, "Al–Ge": 2.9, "La–Mn": 2.99}, "neighbours": {"La": "1 Mn at 2.99 Å, 4 Ge at 3.13 Å, 6 Al (4 at 3.41 and 2 at 3.46 Å) and 4 La at 3.83 Å", "Mn": "6 Al at 2.77 Å and 3 La at 2.99 Å", "Al": "2 Mn at 2.77 Å, 2 Al at 2.87 Å, 2 Ge at 2.90 Å and 6 La (4 at 3.41 and 2 at 3.46 Å)", "Ge": "3 Al at 2.90 Å and 6 La at 3.13 Å"}, "lowest_mixture_of_other_formulas": [{"formula": "La3Al2Ge2", "space_group": "Immm", "share_of_atoms": 0.778, "formation_energy_eV_per_atom": -0.808, "structure_is_from": "our own calculations"}, {"formula": "MnAl", "space_group": "P4/mmm", "share_of_atoms": 0.222, "formation_energy_eV_per_atom": -0.324, "structure_is_from": "the Materials Project"}], "energy_above_that_mixture_meV_per_atom": 35}, "structure": {"cell": {"a": 7.303, "c": 4.442}, "sites": [["La", "3f", 0.4092, 0, 0], ["Mn", "1a", 0, 0, 0], ["Al", "3g", 0.7731, 0, 0.5], ["Ge", "2d", "1/3", "2/3", 0.5]], "relaxed_in": "r²SCAN", "before_relaxation": {"source": "a calculated one from the Alexandria database", "space_group": "P-62m", "cell": {"a": 7.259, "c": 4.429}, "sites": [["La", "3f", 0.407, 0, 0], ["Mn", "1a", 0, 0, 0], ["Al", "3g", 0.7751, 0, 0.5], ["Ge", "2d", "1/3", "2/3", 0.5]]}}, "run_times": {"relaxation_and_ground_state": ["The learned potential PET-OMat, first guess at the structure, which DFT may not use (9 atoms): 9 s on 4 vCPUs (AMD EPYC).", "r²SCAN single point, 4 runs (9 atoms, spin-polarised): from 16 s (80 k-points) to 38 s (539 k-points) on 4 vCPUs (AMD EPYC), summing to 1.8 min.", "r²SCAN single point, 4 runs (18 atoms, spin-polarised): from 17 s (180 k-points, light settings) to 23 s (294 k-points) on 16 vCPUs (AMD EPYC), summing to 79 s.", "r²SCAN relaxation, 2 runs (spin-polarised, 5 steps): 11 s (18 atoms, 5×5×5 k-mesh) and 15 s (9 atoms, 225 k-points) on 16 vCPUs (AMD EPYC).", "r²SCAN single point with band energies (18 atoms, 294 k-points, bands at 72 k-points, spin-polarised): 51 s on 16 vCPUs (AMD EPYC).", "Together these used 49 vCPU-minutes."]}}